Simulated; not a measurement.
{"material": "amorphous Ti₆₅Hf₃₅ oxide", "nominal_atomic_percent": {"Hf": 11.67, "O": 66.67, "Ti": 21.67}, "how_its_cells_were_made": "The learned potential PET-MAD-S 1.6 cooled 6 melts of about 102 atoms (starting temperature 3700 to 4100 K) at 82 to 90 K/ps, with its pressure corrected to DFT's, to 45% of their starting temperature, and then to 300 K in a few ps. VASP, in r²SCAN+rVV10 without spin, then relaxed each glass's atoms and volume at 0 K. Springs kept the hot anions from pairing. So fast a quench leaves more disorder than a real glass has, and the composition may really crystallise or unmix.", "cell": "Number 1 of 6. One cell's values scatter about the glass's.", "atoms_in_the_cell": {"Hf": 12, "O": 68, "Ti": 22}, "structure": {"method": "A learned potential's quench, last relaxed in r²SCAN+rVV10 by our DFT code.", "cubic_cell_side_angstrom": 10.684, "positions_angstrom": {"Hf": [[1.41, 9.0, 4.55], [2.8, 7.42, 9.69], [7.29, 7.5, 2.28], [9.63, 8.42, 9.75], [5.29, 2.34, 0.18], [5.54, 8.97, 7.11], [3.47, 3.55, 5.8], [0.3, 6.13, 5.99], [5.7, 1.26, 7.68], [3.32, 6.58, 6.44], [3.09, 0.33, 9.79], [5.91, 4.36, 8.27]], "O": [[7.7, 6.98, 4.23], [0.98, 8.3, 9.22], [1.05, 2.82, 2.0], [1.84, 0.22, 8.16], [0.08, 5.24, 4.12], [7.38, 8.75, 6.18], [1.21, 0.43, 0.13], [0.89, 10.34, 5.98], [3.29, 9.16, 10.58], [5.39, 3.07, 6.69], [9.0, 5.61, 5.78], [3.23, 9.68, 4.92], [0.92, 3.07, 9.64], [2.49, 3.64, 3.86], [4.04, 4.96, 7.59], [4.42, 5.3, 4.96], [3.73, 7.83, 8.02], [9.4, 2.04, 10.0], [3.16, 1.06, 2.88], [6.53, 8.31, 8.72], [0.52, 2.37, 5.12], [4.75, 4.22, 10.02], [7.07, 5.65, 9.42], [5.47, 7.02, 3.28], [3.25, 8.5, 2.41], [7.03, 1.25, 0.82], [10.14, 1.85, 7.42], [3.25, 5.76, 1.87], [8.73, 5.95, 2.19], [1.48, 7.73, 6.71], [8.15, 7.37, 0.21], [8.47, 9.1, 2.88], [10.24, 7.96, 5.06], [6.59, 5.78, 6.85], [8.18, 3.9, 7.99], [2.3, 7.1, 4.49], [4.67, 10.34, 8.4], [10.5, 4.92, 7.61], [5.25, 10.21, 3.14], [6.56, 2.45, 9.23], [9.09, 10.55, 5.27], [9.69, 1.15, 1.71], [2.31, 5.41, 9.63], [10.5, 8.43, 0.91], [7.3, 1.71, 3.55], [2.0, 5.08, 6.06], [4.59, 6.73, 10.36], [2.2, 2.99, 7.48], [4.87, 2.41, 4.4], [9.24, 7.12, 8.23], [9.86, 9.77, 8.04], [9.3, 3.47, 3.23], [7.47, 0.26, 8.28], [4.13, 2.01, 8.95], [7.03, 4.47, 4.42], [6.37, 5.91, 1.19], [0.55, 9.9, 3.05], [6.01, 8.61, 1.01], [5.46, 0.08, 5.98], [4.96, 7.59, 5.76], [7.5, 1.8, 6.3], [7.61, 3.65, 1.08], [8.81, 10.06, 10.61], [2.98, 2.51, 0.29], [4.78, 3.49, 1.81], [2.98, 1.5, 5.71], [4.59, 0.49, 0.55], [9.6, 4.72, 10.13]], "Ti": [[0.57, 3.44, 3.74], [4.72, 5.23, 0.95], [6.57, 2.69, 4.89], [8.22, 2.21, 2.12], [3.02, 2.68, 2.31], [0.41, 1.94, 0.42], [4.57, 9.61, 1.59], [9.93, 9.82, 1.83], [3.6, 6.96, 3.19], [8.42, 5.7, 7.55], [1.38, 1.48, 6.59], [8.22, 5.23, 0.39], [2.7, 3.69, 9.24], [0.88, 9.39, 7.65], [9.95, 3.51, 8.61], [6.35, 7.36, 10.15], [8.83, 5.18, 3.88], [8.01, 0.89, 9.99], [8.83, 0.65, 6.88], [6.08, 6.17, 5.02], [4.25, 0.39, 4.47], [8.6, 8.84, 4.88]]}}, "density": {"method": "The volume that VASP's r²SCAN+rVV10 gave after the learned potential's quench.", "known_error": "It was 4% from the measured density (root mean square) in 45 oxide glasses and dense films.", "g_per_cm3": 5.83}, "thermal_conductivity": {"method": "Calculated by the harmonic theory of Allen and Feldman, in r²SCAN+rVV10 without spin, by our plane-wave PAW DFT code. That relaxed the cell's atoms again at its volume, to 0.003 eV/Å, and found its force constants by perturbation theory, at 500 eV and Γ. They were interpolated to 4×4×4 wavevectors, with the long-ranged forces of the Born charges. A mode's diffusivity sums its couplings to the others by the heat flux, and we gave that sum's delta function a Gaussian's standard deviation of 1.2 meV, which is four spacings of the lower half of the modes. The modes have Bose–Einstein statistics, and the structure is frozen at every temperature. Anharmonicity, the long free paths of sound waves, any electrons' heat and a film's interfaces are left out.", "known_error": "It usually reads low, and it failed its check on films. For about 55 bulk oxide glasses at room temperature, it gave a median 0.8 of the measured value, and 0.65 to 1.1 for eight in ten. About a quarter of those were measured as diffusivities, which we multiplied by our own heat capacities. For 19 oxide and nitride films the median was 0.8 too, but that range was 0.5 to 1.6, and it predicted the changes between one laboratory's films no better than assuming none. In–Zn and In–Ga–Zn oxides read 0.45 to 0.75, and no oxide of Hf or Zr could be checked. Other temperatures are nearly unchecked, and the cold values can be much lower still, as Si₃N₄'s was at 100 K.", "at_300_k_w_per_m_k": 0.937, "along_x_y_and_z_at_300_k_w_per_m_k": [0.91, 0.89, 1.01], "by_temperature_w_per_m_k": {"100 K": 0.408, "150 K": 0.599, "200 K": 0.746, "250 K": 0.857, "300 K": 0.937, "400 K": 1.04, "500 K": 1.1, "600 K": 1.14}}, "dielectric_response": {"method": "Perturbation theory in r²SCAN+rVV10 by our DFT code, on a shifted 2×2×2 mesh, with the ions' part from the harmonic modes at Γ. One soft mode can dominate that part in a cell.", "known_error": "These weren't themselves checked against measurements. In 356 oxide cells both constants were a median 2% above those of a method in VASP, whose static constant erred by about 25% against measured oxides. That one was 1.6 to 1.8 times too high for five of nine films with much La or Zr, and only 0.4 to 0.6 of the four highest measured constants, those of Nb₂O₅, SrTa₂O₆, LaLuO₃ and a bismuth borate.", "electronic_dielectric_constant": 4.94, "static_dielectric_constant": 23.2, "mean_born_charges_e": {"Hf": 5.28, "O": -2.55, "Ti": 4.99}}, "run_times": ["r²SCAN+rVV10 relaxation, perturbation theory with a field and Allen–Feldman sums in our DFT code (102 atoms): 594 s on 16 vCPUs (AMD EPYC)."]}